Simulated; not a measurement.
{"formula": "KB5O6(OH)4·2H2O", "space_group": "Aea2", "property": "band gap", "method": {"name": "HSE06, without phonons or spin–orbit coupling, but for the values that name the coupling", "program": "dft"}, "caution": "The crystal's structure or ground state is in some doubt; see the notes after the results.", "structure": {"cell": {"a": 10.951, "b": 11.071, "c": 8.826}, "sites": [["K", "4a", 0, 0, -0.0017], ["H", "8b", 0.0119, 0.2427, 0.2699], ["H", "8b", 0.0237, 0.3566, 0.1639], ["H", "8b", 0.1609, 0.1721, 0.7295], ["H", "8b", 0.251, 0.3147, 0.1442], ["B", "4a", 0, 0, 0.4025], ["B", "8b", 0.1909, 0.0949, 0.3071], ["B", "8b", 0.2067, 0.4454, 0.9996], ["O", "8b", 0.0145, 0.1736, 0.7571], ["O", "8b", 0.0672, 0.0855, 0.3051], ["O", "8b", 0.0836, 0.4305, 1.0003], ["O", "8b", 0.215, 0.3851, 0.5917], ["O", "8b", 0.2379, 0.0268, 0.9031], ["O", "8b", 0.2486, 0.1742, 0.2135]], "relaxed_in": "r²SCAN+rVV10", "starting_structure": "a calculated one from the Materials Project"}, "values": {"band_gap_eV": 7.57, "gap_type": "direct", "valence_top_at": "Γ", "conduction_bottom_at": "Γ", "least_direct_gap_eV": 7.57, "band_gap_with_spin_orbit_eV": 7.57}, "ground_state": {"method": "r²SCAN+rVV10", "program": "dft", "energy_above_hull_meV_per_atom": 6, "band_gap_eV": 6.26, "magnetic_order": "none"}, "notes_on_the_results": {"notes": ["Spin–orbit coupling doesn't change the gap in r²SCAN on this structure, and so is taken not to change HSE06's.", "The remaining notes are on the crystal's structure and ground state.", "Learned potentials relaxed some other structures of this formula and put them higher, and DFT didn't calculate them, so one may still be lower."], "on_the_method": {"known_error": "In our tests on 19 crystals other than halides to which it gave over 6 eV, HSE06 missed the measured gap, mostly an edge of absorption, by 0.65 eV on average, and was usually too narrow."}}, "run_times": {"this_property": ["HSE06 single point with band energies (52 atoms, 16 k-points, bands at 3 k-points): 58 s on 16 vCPUs (AMD EPYC).", "r²SCAN single point (52 atoms, 24 k-points): 31 s on 4 vCPUs (AMD EPYC).", "r²SCAN single point (52 atoms, 96 k-points): 21 s on 16 vCPUs (AMD EPYC).", "r²SCAN single point with band energies, 2 runs (52 atoms, 24 k-points): 9 s (bands at 4 k-points) and 28 s (bands at 42 k-points) on 16 vCPUs (AMD EPYC).", "r²SCAN+SOC single point with band energies (52 atoms, 24 k-points, with a search for the band edges over many further k-points): 2.9 min on 16 vCPUs (AMD EPYC).", "Together these used 79 vCPU-minutes.", "Of these, the runs added for a study of the band edges with spin–orbit coupling (methods run: r²SCAN, r²SCAN+SOC) used 63 vCPU-minutes.", "A calculation may also rest on runs that weren't added for it."]}}